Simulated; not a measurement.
{"title": "On MgF₂(110), Al(C₂H₅)₃ hands one C₂H₅ to one Mg atom, and leaves with one of the surface's halogen atoms", "sort": "barrier of a ligand exchange", "process": "A model of a step in thermal atomic layer etching. Materials and reagents are varied systematically, so this pair needn't be a known or workable etch.", "equation": "F* + Al(C₂H₅)₃ → C₂H₅* + AlF(C₂H₅)₂", "notation": "A star marks what is bound to the surface. Each gas is the one written molecule, though some would condense or form dimers, as those of Al and Ga do strongly.", "surface": "MgF₂(110). The reacting atom is one of the top Mg atoms, chosen for its low coordination. It starts with 5 F as neighbours, of which no F is terminal. Only paths that hand the ligand to that atom were searched.", "series": [{"series": "On fluorides and fluorinated surfaces, Al(C₂H₅)₃ hands one C₂H₅ to a metal atom, and leaves with one of the surface's halogen atoms", "what_changes": "the surface", "here": "MgF₂(110)"}, {"series": "On the (110) face of a rutile difluoride, Al(C₂H₅)₃ hands one C₂H₅ to a metal atom, and leaves with one of the surface's halogen atoms", "what_changes": "the compound", "here": "MgF₂"}, {"series": "On MgF₂(110), AlL₃ hands one L to one Mg atom, and leaves with one of the surface's halogen atoms", "what_changes": "the ligand L", "here": "C₂H₅"}], "method": {"slab": "The slab was cut from the crystal, at r²SCAN+rVV10's lattice, as a stoichiometric and nonpolar one whose ending the learned potential PET-MAD chose. Both its sides were relaxed in r²SCAN+rVV10 before its lowest atoms were held. For this record DFT relaxed all but the 40 held atoms of the slab's 144 (Mg₄₈F₉₆), in a periodic cell of 13.02 by 13.78 Å at 62° (1.58 nm²) that is 27.5 Å high.", "dft": "Plane-wave PAW DFT, with a cutoff of 570 eV (around which the plane waves fade out), the Γ point alone, Gaussian smearing of 0.02 eV and a dipole correction. Each gas is one molecule in a box, at the same cutoff. Structures were converged on r²SCAN+rVV10's own forces, to 0.03 eV/Å unless a doubt says otherwise, by our optimiser, in which a learned potential only chooses the next point. Each energy is then a single point with a search for lower electronic states, magnetic ones included. The values in HSE06-D3(BJ), rev-vdW-DF2, RPBE and ωB97M-V are such single points on r²SCAN+rVV10's structures, and not those methods' own minima or saddles. RPBE has no dispersion term, so can put a state that dispersion binds, as it does a large adsorbed molecule, far too high.", "search": "Paths were searched with the potential PET-MAD (PET-MAD-S 1.6, learned from r²SCAN without spin), with D3(BJ) added. From 48 choices of reacting atoms it relaxed 276 poses with the bonds half made, tried to climb from 66 of them to saddles, and drove the bonds from 20 other starts, and found 38 paths, repeats included. The choices were of these sorts: Al goes to a bridging F that isn't bonded to that Mg atom; Al goes to a bridging F of the same Mg atom. 3 of the lowest paths were then tried in DFT. The record gives one that runs downhill from the gas if there is one, and otherwise the lowest, preferring those without side reactions. Each saddle has a negative curvature in DFT, and was followed down on both sides. A lower path, or another reaction altogether, may exist. Any barrier between the gas and the path's start wasn't searched for in DFT. Where a path's products lie above its saddle, it was ranked mostly by their energy in the potential. The potential also searched for deeper bound states, from about 30 starts in which the ligand had already passed. In r²SCAN+rVV10, none had a rise to the products over 0.1 eV above the path's largest.", "zero_point_terms": "They are harmonic, from the vibrations of 8 atoms at and around the reacting bonds, with all the others held. None is given for a value whose free molecule isn't wholly among those atoms.", "warnings": "The optimiser's points go through the program's interface for dynamics, which can warn of a trajectory's energy whenever the search jumps to an unrelated structure. A real change of electronic state at a given structure shows against its single point, and is then listed as a doubt."}, "known_errors": ["This sort missed our check against the temperatures at which chlorosilanes begin to exchange Cl for F on fluoride powders, which tests only an order. Over 14 cases, the path's highest point over the free reagent in r²SCAN+rVV10 put 16 of 22 like pairs (73%) in the measured order, where the mark was 75% and chance gives 50%. No other reagent or sort of surface was tested. Si(CH₃)₄, which doesn't react, lay above SiCl₄ on 5 of the 5 fluorides that have both values, where the mark was 5 of 6. No single step's measured barrier was found.", "A search with twice the effort and another seed led DFT to a highest saddle or a product over 0.1 eV lower in 8 of 28 repeated cases (by up to 1.19 eV), and to another sort of outcome in 3. On bare oxides alone, it found a lower one in 4 of 7. A finer k-mesh changed 14 cases' energies by 0.003 eV on average (0.4% of their mean size), and by at most 0.01.", "Molecules and crystals passed our check of the changes between like cases, against measured or tabulated enthalpies, which include the vibrations that these energies lack. r²SCAN+rVV10's mean errors, with their shares of the enthalpies' mean size, were 0.17 eV (5%) for 19 sublimations of halides, 0.10 eV (9%) for 13 gaseous dimers and adducts, 0.31 eV (33%) for 9 gas reactions that each exchange two to four F for Cl (half of it from InF₃ alone) and 0.33 eV (35%) for 4 reactions that form gaseous acetylacetonates. In the first two groups its values mostly lie above the enthalpies. On r²SCAN+rVV10's structures the four shares were 4, 8, 50 and 52% in HSE06-D3(BJ); 11, 10, 39 and 46% in rev-vdW-DF2; 43, 42, 41 and 53% in RPBE; 4, 5, 35 and 24% in ωB97M-V.", "Energies are electronic ones, extrapolated to no smearing, with no zero-point, thermal or entropy terms and no spin–orbit coupling. They hold for this slab and coverage, and the slab's size wasn't varied for this case."], "reacting_bonds": {"site_and_mechanism": "Al goes to a bridging F that isn't bonded to that Mg atom", "bonds_to_form": ["C146–Mg47", "Al145–F133"], "bonds_to_break": ["Al145–C146"], "bonds_free_to_break_or_stay": ["F133–Mg34", "F133–Mg36"]}, "outcome": "One saddle was found on the path. The step's largest rise is from the path's start to the products apart.", "values": [{"quantity": "barrier", "definition": "The energy of the saddle less that of the path's start.", "eV": {"r²SCAN+rVV10": 1.33, "HSE06-D3(BJ)": 1.31, "rev-vdW-DF2": 1.24, "RPBE": 1.22, "ωB97M-V": 1.28}, "agreement": "The slab's 4 methods with dispersion span 0.09 eV, or 7% of r²SCAN+rVV10's value.", "zero_point_term_to_add_eV": {"r²SCAN+rVV10": -0.04}}, {"quantity": "saddle's energy from the gas", "definition": "The energy of the saddle less that of the reactants apart. It's negative where the saddle lies below the gas's level.", "eV": {"r²SCAN+rVV10": -0.59, "HSE06-D3(BJ)": -0.54, "rev-vdW-DF2": -0.22, "RPBE": 1.35, "ωB97M-V": -0.55}, "agreement": "The slab's 4 methods with dispersion agree on the sign, and span 0.37 eV, or 63% of r²SCAN+rVV10's value. RPBE, without dispersion, has the opposite sign to r²SCAN+rVV10."}, {"quantity": "reverse barrier", "definition": "The energy of the saddle less that of the path's end.", "eV": {"r²SCAN+rVV10": 0.57, "HSE06-D3(BJ)": 0.56, "rev-vdW-DF2": 0.51, "RPBE": 0.45, "ωB97M-V": 0.56}, "agreement": "The slab's 4 methods with dispersion span 0.06 eV, or 11% of r²SCAN+rVV10's value.", "zero_point_term_to_add_eV": {"r²SCAN+rVV10": -0.02}}, {"quantity": "largest rise", "definition": "Each method's own largest rise from one state to a later one, between the reactants and the products, among the states that it calculated. In r²SCAN+rVV10 it's from the path's start to the products apart.", "eV": {"r²SCAN+rVV10": 3.59, "HSE06-D3(BJ)": 3.48, "rev-vdW-DF2": 3.1, "RPBE": 1.95, "ωB97M-V": 3.47}, "agreement": "The slab's 4 methods with dispersion span 0.49 eV, or 14% of r²SCAN+rVV10's value."}, {"quantity": "adsorption energy", "definition": "The energy of the path's start less that of the reactants apart. It's negative where the gas binds. That state is a chemically bound adduct, with Al145–F133 formed. Only places near the reacting sites were searched.", "eV": {"r²SCAN+rVV10": -1.91, "HSE06-D3(BJ)": -1.85, "rev-vdW-DF2": -1.45, "RPBE": 0.13, "ωB97M-V": -1.83}, "agreement": "The slab's 4 methods with dispersion agree on the sign, and span 0.46 eV, or 24% of r²SCAN+rVV10's value. RPBE, without dispersion, has the opposite sign to r²SCAN+rVV10."}, {"quantity": "reaction energy", "definition": "The energy of the products apart less that of the reactants apart. It's negative where the step releases energy. The surface after was relaxed from this path's end, and may not be in its lowest form.", "eV": {"r²SCAN+rVV10": 1.67, "HSE06-D3(BJ)": 1.63, "rev-vdW-DF2": 1.65, "RPBE": 1.95, "ωB97M-V": 1.64}, "agreement": "The slab's 4 methods with dispersion agree on the sign, and span 0.04 eV, or 2% of r²SCAN+rVV10's value. RPBE, without dispersion, has the same sign as r²SCAN+rVV10."}, {"quantity": "reaction energy before anything leaves", "definition": "The energy of the path's end less that of the reactants apart.", "eV": {"r²SCAN+rVV10": -1.15, "HSE06-D3(BJ)": -1.11, "rev-vdW-DF2": -0.73, "RPBE": 0.91, "ωB97M-V": -1.11}, "agreement": "The slab's 4 methods with dispersion agree on the sign, and span 0.42 eV, or 37% of r²SCAN+rVV10's value. RPBE, without dispersion, has the opposite sign to r²SCAN+rVV10."}, {"quantity": "desorption energy of what leaves", "definition": "The energy of the products apart less that of the path's end. It includes the surface's relaxation afterwards, and no barrier to it was searched for.", "eV": {"r²SCAN+rVV10": 2.83, "HSE06-D3(BJ)": 2.73, "rev-vdW-DF2": 2.37, "RPBE": 1.04, "ωB97M-V": 2.75}, "agreement": "The slab's 4 methods with dispersion agree on the sign, and span 0.46 eV, or 16% of r²SCAN+rVV10's value. RPBE, without dispersion, has the same sign as r²SCAN+rVV10."}, {"quantity": "reaction energy once the surface has settled", "definition": "The same equation's energy, with the surface after in the lowest form that a separate search found for the ligand on that atom. It was relaxed by DFT, at a cutoff of 570 eV throughout, and no path to it was calculated. This record's doubts don't cover that form.", "eV": {"r²SCAN+rVV10": 1.37, "rev-vdW-DF2": 1.39, "RPBE": 1.68, "HSE06-D3(BJ)": 1.35, "ωB97M-V": 1.37}, "agreement": "The slab's 4 methods with dispersion agree on the sign, and span 0.04 eV, or 3% of r²SCAN+rVV10's value. RPBE, without dispersion, has the same sign as r²SCAN+rVV10."}], "notes": ["The potential also found a route to the products apart with no saddle, whose top it puts at +1.2 eV, so the gas may be able to leave without crossing this one.", "The bond Al145–F133 is already made at the path's start, so the reagent is chemically bound there, and any barrier to that bond's forming is unknown.", "No rate is given, since the barrier or the vibrations that were calculated don't support one."], "states": {"about": "All of these are r²SCAN+rVV10's, unless a key names another method. An atom's number is its place in the cell, and a bonded neighbour is any atom within about 1.3 times the sum of the covalent radii, which at a saddle can be a mere contact. Energies count from the surface before the step, with any arriving gas far away. An imaginary wavenumber is from DFT's curvature along a direction that the optimiser's model gave, so its size is a lower limit. Stiff vibrations are the harmonic ones above 1300 cm⁻¹, of the atoms around the reacting bonds alone. A slab's gap and edges are those of the whole thin slab at its k-points, surface states and underside included, so they aren't the material's own. Where a molecule has no bound empty level, its LUMO is a state of its box. The dipole is the whole cell's, and is positive where its positive end is on top.", "in_order": [{"state": "the surface before the step", "is": "a minimum", "lengths_Å": {"F133–Mg34": 1.9, "F133–Mg36": 1.9}, "bonded_neighbours_Å": {"Mg34": "F132 1.90, F133 1.90, F118 2.03, F117 2.03, F116 2.08, F119 2.08", "Mg36": "F134 1.90, F133 1.90, F120 2.03, F121 2.03, F119 2.08, F122 2.08", "Mg47": "F111 1.91, F96 1.96, F128 1.96, F121 1.96, F118 1.96", "F133": "Mg34 1.90, Mg36 1.90"}, "bader_charges_e": {"Mg34": 1.79, "Mg36": 1.79, "Mg47": 1.8, "F133": -0.89}, "gap_eV": {"r²SCAN+rVV10": 6.8, "HSE06-D3(BJ)": 8.13}, "band_edges_from_the_vacuum_eV": {"r²SCAN+rVV10": {"highest_filled": -9.2, "lowest_empty": -2.39}, "HSE06-D3(BJ)": {"highest_filled": -10.34, "lowest_empty": -2.21}}, "dipole_e_Å": 0.0}, {"state": "the arriving gas", "is": "a molecule of AlC₆H₁₅", "lengths_Å": {"Al145–C146": 1.96}, "stiff_vibrations_per_cm": [1427, 2976, 3009], "bonded_neighbours_Å": {"Al145": "C160 1.96, C146 1.96, C153 1.96", "C146": "H149 1.10, H148 1.10, C147 1.53, Al145 1.96"}, "bader_charges_e": {"Al145": 2.32, "C146": -0.7}, "homo_lumo_gap_eV": {"r²SCAN+rVV10": 5.06, "HSE06-D3(BJ)": 5.73}}, {"state": "the path's start", "is": "a minimum", "energy_eV": -1.91, "lengths_Å": {"C146–Mg47": 2.6, "Al145–F133": 1.88, "Al145–C146": 2.03, "F133–Mg34": 2.06, "F133–Mg36": 2.03}, "stiff_vibrations_per_cm": [1480, 2961, 2963], "bonded_neighbours_Å": {"Mg34": "F132 1.89, F118 1.97, F116 2.01, F119 2.02, F117 2.02, F133 2.06", "Mg36": "F134 1.89, F121 1.99, F122 2.00, F119 2.02, F120 2.02, F133 2.03", "Mg47": "F111 1.97, F96 1.97, F128 1.97, F118 1.98, F121 1.99, H148 2.14, C146 2.60", "F133": "Al145 1.88, Mg36 2.03, Mg34 2.06", "Al145": "F133 1.88, C153 1.97, C160 1.98, C146 2.03", "C146": "H148 1.10, H149 1.10, C147 1.55, Al145 2.03, Mg47 2.60"}, "bader_charges_e": {"Mg34": 1.79, "Mg36": 1.79, "Mg47": 1.79, "F133": -0.93, "Al145": 2.41, "C146": -0.7, "sum over the atoms from the gas": 0.06}, "gap_eV": {"r²SCAN+rVV10": 3.71, "HSE06-D3(BJ)": 4.51}, "dipole_e_Å": 0.15, "other_bonds_since_the_reactants": "Mg46–C147 and Mg47–H148 formed"}, {"state": "the saddle", "is": "a saddle", "energy_eV": -0.59, "lengths_Å": {"C146–Mg47": 2.21, "Al145–F133": 1.89, "Al145–C146": 2.77, "F133–Mg34": 2.1, "F133–Mg36": 1.98}, "angles_deg": {"Al145–C146–Mg47": 95, "C146–Al145–F133": 79, "Mg34–F133–Al145": 161, "Mg36–F133–Al145": 99}, "imaginary_wavenumber_per_cm": 129, "stiff_vibrations_per_cm": [1449, 2887, 3066], "bonded_neighbours_Å": {"Mg34": "F132 1.89, F118 1.95, F117 2.01, F119 2.03, F116 2.04, F133 2.10", "Mg36": "F122 1.93, F119 1.93, F121 1.97, F133 1.98, F134 1.99, F120 2.00", "Mg47": "F96 2.01, F118 2.03, F128 2.06, F121 2.06, F111 2.15, C146 2.21", "F133": "Al145 1.89, Mg36 1.98, Mg34 2.10", "Al145": "F133 1.89, F134 1.96, C160 1.97, C153 1.98", "C146": "H149 1.09, H148 1.11, C147 1.54, Mg47 2.21"}, "bader_charges_e": {"Mg34": 1.8, "Mg36": 1.79, "Mg47": 1.76, "F133": -0.93, "Al145": 2.43, "C146": -0.58}, "gap_eV": {"r²SCAN+rVV10": 2.88, "HSE06-D3(BJ)": 3.65}, "dipole_e_Å": 0.09, "other_bonds_since_the_reactants": "F134–Al145 formed"}, {"state": "the path's end", "is": "a minimum", "energy_eV": -1.15, "lengths_Å": {"C146–Mg47": 2.17, "Al145–F133": 1.82, "Al145–C146": 3.96, "F133–Mg34": 2.29, "F133–Mg36": 2.02}, "stiff_vibrations_per_cm": [1436, 2978, 3018], "bonded_neighbours_Å": {"Mg34": "F132 1.88, F118 1.93, F117 2.01, F119 2.01, F116 2.01, F133 2.29", "Mg36": "F119 1.91, F122 1.92, F121 1.95, F120 2.01, F133 2.02, F134 2.05", "Mg47": "F96 2.02, F128 2.02, F118 2.06, F111 2.10, F121 2.14, C146 2.17", "F133": "Al145 1.82, Mg36 2.02, Mg34 2.29", "Al145": "F133 1.82, F134 1.83, C160 1.95, C153 1.96", "C146": "H149 1.10, H148 1.10, C147 1.54, Mg47 2.17"}, "bader_charges_e": {"Mg34": 1.8, "Mg36": 1.79, "Mg47": 1.75, "F133": -0.92, "Al145": 2.45, "C146": -0.49}, "gap_eV": {"r²SCAN+rVV10": 2.62, "HSE06-D3(BJ)": 3.42}, "dipole_e_Å": 0.34, "other_bonds_since_the_reactants": "Mg46–C147 and F134–Al145 formed"}, {"state": "the surface after the step", "is": "a minimum", "lengths_Å": {"C146–Mg47": 2.16}, "stiff_vibrations_per_cm": [1436, 2954, 3006], "bonded_neighbours_Å": {"Mg34": "F132 1.87, F118 1.91, F116 1.92, F119 1.98, F117 2.02", "Mg36": "F134 1.87, F122 1.92, F121 1.94, F119 1.97, F120 2.02", "Mg47": "F128 2.02, F96 2.03, F121 2.09, F118 2.10, F111 2.10, C146 2.16", "C146": "H148 1.10, H149 1.10, C147 1.54, Mg47 2.16"}, "bader_charges_e": {"Mg34": 1.79, "Mg36": 1.79, "Mg47": 1.75, "C146": -0.51}, "gap_eV": {"r²SCAN+rVV10": 2.4, "HSE06-D3(BJ)": 3.21}, "band_edges_from_the_vacuum_eV": {"r²SCAN+rVV10": {"highest_filled": -4.93, "lowest_empty": -2.53}, "HSE06-D3(BJ)": {"highest_filled": -5.54, "lowest_empty": -2.33}}, "dipole_e_Å": -0.05, "other_bonds_since_the_reactants": "Mg46–C147 formed"}, {"state": "the leaving gas", "is": "a molecule of AlC₄H₁₀F", "lengths_Å": {"Al145–F133": 1.66}, "bonded_neighbours_Å": {"F133": "Al145 1.66", "Al145": "F133 1.66, C153 1.95, C160 1.95"}, "bader_charges_e": {"F133": -0.89, "Al145": 2.39}, "homo_lumo_gap_eV": {"r²SCAN+rVV10": 5.49, "HSE06-D3(BJ)": 6.04}}]}, "structures": {"about": "Positions in Å of the reacting groups and the atoms that hold them, with the vacuum along +z. The minima and saddles are r²SCAN+rVV10's. The slab is periodic in its plane, so two bonded atoms may be printed a cell apart.", "the path's start": "Mg34 6.51 1.48 13.81; Mg36 6.52 4.61 13.81; Mg46 3.25 0.00 13.75; Mg47 3.28 3.01 13.80; F96 2.04 4.54 13.87; F111 3.26 3.05 11.83; F116 6.60 -0.03 12.49; F117 8.52 1.55 13.95; F118 4.54 1.50 13.65; F119 6.61 3.05 12.54; F120 8.53 4.52 13.95; F121 4.53 4.55 13.78; F122 6.58 6.10 12.47; F128 2.01 1.50 13.70; F132 6.47 0.04 15.03; F133 6.23 3.07 15.09; F134 6.56 6.07 15.00; Al145 5.16 3.12 16.64; C146 3.35 2.25 16.29; C147 3.31 0.70 16.29; H148 2.48 2.64 15.76; H149 3.04 2.57 17.30; H150 3.44 0.30 17.29; H151 4.16 0.25 15.74; H152 2.34 0.30 15.95; C153 6.28 2.03 17.84; C154 7.79 2.19 17.59; H155 6.02 0.96 17.76; H156 6.05 2.31 18.87; H157 8.06 1.78 16.62; H158 8.40 1.67 18.34; H159 8.09 3.24 17.60; C160 4.77 4.96 17.25; C161 3.78 5.87 16.50; H162 5.68 5.53 17.44; H163 4.35 4.75 18.24; H164 4.34 6.37 15.70; H165 3.37 6.67 17.13; H166 2.91 5.32 16.12", "the saddle": "Mg34 6.50 1.48 13.87; Mg36 6.53 4.56 13.50; Mg46 3.24 0.00 13.71; Mg47 3.35 3.05 14.04; F96 2.03 4.56 13.85; F111 3.28 3.02 11.90; F116 6.57 -0.03 12.50; F117 8.51 1.56 13.93; F118 4.55 1.43 13.76; F119 6.59 2.94 12.46; F120 8.51 4.56 13.79; F121 4.57 4.66 13.61; F122 6.62 6.19 12.47; F128 2.02 1.49 13.82; F132 6.57 0.02 15.07; F133 6.33 3.25 14.98; F134 6.41 5.80 15.06; Al145 5.84 4.46 16.36; C146 3.57 2.88 16.24; C147 4.50 1.98 17.09; H148 2.70 2.23 16.02; H149 3.10 3.61 16.90; H150 5.34 2.52 17.56; H151 4.98 1.20 16.49; H152 3.99 1.49 17.92; C153 7.46 4.15 17.46; C154 8.56 3.22 16.95; H155 7.15 3.80 18.45; H156 7.89 5.14 17.65; H157 8.18 2.22 16.71; H158 9.39 3.09 17.65; H159 9.01 3.62 16.03; C160 4.56 5.64 17.28; C161 3.42 6.30 16.51; H162 5.19 6.43 17.72; H163 4.16 5.09 18.13; H164 3.83 7.04 15.81; H165 2.71 6.84 17.13; H166 2.81 5.55 15.98", "the path's end": "Mg34 6.50 1.46 13.82; Mg36 6.51 4.57 13.52; Mg46 3.25 0.04 13.80; Mg47 3.23 2.97 13.98; F96 2.01 4.58 13.83; F111 3.27 3.07 11.88; F116 6.62 -0.06 12.50; F117 8.50 1.55 13.93; F118 4.58 1.47 13.59; F119 6.60 2.96 12.49; F120 8.50 4.58 13.78; F121 4.58 4.62 13.75; F122 6.56 6.19 12.48; F128 1.94 1.46 13.58; F132 6.52 0.04 15.06; F133 6.47 3.34 15.12; F134 6.61 5.89 15.08; Al145 6.52 4.63 16.41; C146 3.30 2.35 16.06; C147 3.23 0.82 16.23; H148 2.46 2.78 16.61; H149 4.19 2.68 16.61; H150 4.12 0.32 15.81; H151 2.30 0.40 15.80; H152 3.21 0.46 17.26; C153 8.21 4.28 17.34; C154 9.35 3.52 16.65; H155 7.90 3.70 18.22; H156 8.61 5.21 17.77; H157 8.97 2.65 16.11; H158 10.10 3.14 17.35; H159 9.91 4.17 15.97; C160 4.93 5.19 17.40; C161 3.73 5.75 16.64; H162 5.31 5.97 18.08; H163 4.59 4.39 18.07; H164 4.04 6.59 16.00; H165 2.95 6.15 17.30; H166 3.25 4.96 16.05"}, "run_times": ["search for a molecule's low forms with the learned potential OrbMol-v2, 2 runs (16 to 22 atoms): 86 to 101 s each on 8 vCPUs (AMD EPYC).", "search for the step's paths with the learned potential PET-MAD and D3(BJ) (166 atoms): 10,010 s on 16 vCPUs (AMD EPYC).", "r²SCAN+rVV10 relaxation, with the learned potential PET-MAD choosing the steps, 11 runs (144 to 166 atoms): 34 to 937 s each on 16 vCPUs (AMD EPYC, Intel Xeon).", "r²SCAN+rVV10 single point, with a search for lower electronic states, 14 runs (144 to 166 atoms): 70 to 213 s each on 16 vCPUs (AMD EPYC, AMD EPYC 9755, Intel Xeon, Intel Xeon 6975P-C).", "r²SCAN+rVV10 relaxation of a molecule in the DFT code, with the learned potential PET-MAD choosing the steps, 3 runs (16 to 22 atoms): 40 to 105 s each on 8 vCPUs (AMD EPYC, AMD EPYC 9755, Intel Xeon).", "r²SCAN+rVV10 single point of a molecule in the DFT code, with a search for lower electronic states, 5 runs (16 to 22 atoms): 48 to 114 s each on 8 vCPUs (AMD EPYC, AMD EPYC 9755, Intel Xeon).", "r²SCAN+rVV10 search for saddles and their ends in the DFT code, with the learned potential PET-MAD choosing the steps (166 atoms): 4,635 s on 16 vCPUs (Intel Xeon).", "rev-vdW-DF2 single point of a molecule in the DFT code, with a search for lower electronic states, 4 runs (16 to 22 atoms): 55 to 99 s each on 8 vCPUs (AMD EPYC, Intel Xeon).", "RPBE single point of a molecule in the DFT code, with a search for lower electronic states, 4 runs (16 to 22 atoms): 22 to 29 s each on 8 vCPUs (AMD EPYC, Intel Xeon).", "HSE06-D3(BJ) single point of a molecule in the DFT code, with a search for lower electronic states (22 atoms): 39 s on 16 vCPUs (AMD EPYC).", "ωB97M-V single point of a molecule in the DFT code, with a search for lower electronic states (22 atoms): 91 s on 16 vCPUs (AMD EPYC).", "HSE06-D3(BJ) single point of a molecule in the DFT code, with a search for lower electronic states (16 atoms): 125 s on 8 vCPUs (Intel Xeon).", "ωB97M-V single point of a molecule in the DFT code, with a search for lower electronic states (16 atoms): 188 s on 8 vCPUs (Intel Xeon).", "rev-vdW-DF2 single point, with a search for lower electronic states, 3 runs (144 to 150 atoms): 40 to 208 s each on 16 vCPUs (AMD EPYC, Intel Xeon).", "RPBE single point, with a search for lower electronic states, 3 runs (144 to 150 atoms): 31 to 159 s each on 16 vCPUs (AMD EPYC, Intel Xeon).", "HSE06-D3(BJ) single point, with a search for lower electronic states, 2 runs (144 to 150 atoms): 501 to 545 s each on 16 vCPUs (Intel Xeon).", "ωB97M-V single point, with a search for lower electronic states, 2 runs (144 to 150 atoms): 1,637 to 1,920 s each on 16 vCPUs (Intel Xeon, Intel Xeon 6975P-C).", "rev-vdW-DF2 single points on 4 structures in the DFT code, with a search for lower electronic states (166 atoms): 248 s on 16 vCPUs (AMD EPYC).", "RPBE single points on 4 structures in the DFT code, with a search for lower electronic states (166 atoms): 182 s on 16 vCPUs (AMD EPYC).", "HSE06-D3(BJ) single points on 4 structures in the DFT code, with a search for lower electronic states (166 atoms): 92 s on one H100.", "ωB97M-V single points on 4 structures in the DFT code, with a search for lower electronic states (166 atoms): 147 s on one H100.", "r²SCAN+rVV10 force constants by finite differences in the DFT code, 5 runs (144 to 166 atoms): 529 to 984 s each on 16 vCPUs (AMD EPYC, Intel Xeon).", "r²SCAN+rVV10 force constants by finite differences in the DFT code, 2 runs (16 to 22 atoms): 110 to 331 s each on 8 vCPUs (AMD EPYC 9755, Intel Xeon).", "search for bound states with the learned potential PET-MAD and D3(BJ) (166 atoms): 456 s on 16 vCPUs (AMD EPYC).", "HSE06-D3(BJ) single point, with a search for lower electronic states (144 atoms): 17 s on one H100.", "ωB97M-V single point, with a search for lower electronic states (144 atoms): 32 s on one H200.", "search for low forms with the learned potential PET-MAD and D3(BJ) (150 atoms): 2,820 s on 16 vCPUs (AMD EPYC).", "r²SCAN+rVV10 relaxation of a molecule in the DFT code, with the learned potential OrbMol-v2 choosing the steps, 2 runs (16 to 22 atoms): 45 to 56 s each on 16 vCPUs (AMD EPYC).", "HSE06-D3(BJ) single point of a molecule in the DFT code, with a search for lower electronic states, 2 runs (16 to 22 atoms): 11 to 19 s each on one H200.", "ωB97M-V single point of a molecule in the DFT code, with a search for lower electronic states, 2 runs (16 to 22 atoms): 24 to 29 s each on one H200."]}